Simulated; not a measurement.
{"material": "amorphous Y₀.₉Ga₀.₁O₁.₅ on 4H-SiC", "family": "amorphous insulators on GaN and silicon carbide", "design": {"channel": "4H-SiC", "host": "Y", "guest": "Ga", "share": 0.1, "nitrogen": 0}, "what": "band alignment of amorphous Y₀.₉Ga₀.₁O₁.₅ on 4H-SiC(0001)", "method": "The line-up is the mean of 10 stacks in r²SCAN, and the insulator's edges are the median of 6 vibrating cells in dielectric-dependent PBE0. All were quenched with the learned potential PET-MAD. The channel's edges are HSE06's, with spin–orbit coupling. The code is our DFT code, but for the channel's lattice and spin–orbit shift and the permittivity, which are VASP's. The interfaces are abrupt, with no interlayer. A stack has a gap if r²SCAN gives it over 0.3 eV at its one k-point. The others are averaged in, and the barriers are unsound if they are the majority. The optical permittivity is from r²SCAN in VASP.", "check_against_measurements": {"summary": "Barriers for holes were compared with 18 photoemission values from three groups, mostly of simple oxides on GaN. A change of insulator within one group's values was 0.63 eV off, against 1.03 eV for predicting no change, but among the metal oxides alone it was hardly better than predicting no change. Barriers for electrons failed the same check (1.6 eV off, no better than no change), and oxynitrides, the interface's own dipole and the other properties are unchecked.", "properties": {"barrier for holes": {"bar": "missed, with an error in a change of 0.63 eV, where 0.5 was allowed and predicting no change gives 1.03", "least_change_taken_as_resolved": "0.65 eV"}}, "failed": {"barrier for electrons": "an error in a change of 1.63 eV, against a bar of 0.50 and 1.60 for predicting no change"}}, "known_limit": "Against 12 measured cases on GaN and SiC, ten of this method's conduction edges were within about 0.8 eV, as often high as low. MgO's was about 3 eV too low, and that of an oxide of Al and Ti 1.5 eV too high. So a change in the barrier for electrons between insulators was no better than predicting none.", "caveats": ["By our own rule, a cell is partly crystallised if its cations' strongest Bragg peak is over half a perfect crystal's. Glassy ones have 0.15 to 0.4 of it, and some lie between.", "The hybrid's gaps of these glasses can miss those of real films by about 2 eV either way. Silica's is 9.9 eV against a measured 8.9 (Afanas'ev and Stesmans, 2000), and MgO's barriers on GaN are 2.3 eV for holes and 0.1 for electrons, against a measured 1.2 and 2.8 (Supardan and colleagues, 2019)."], "percent_of_stacks_with_a_gap": 100.0, "channel_gap_ev": 3.137, "values": {"electron_barrier_ev": -0.13, "hole_barrier_ev": 2.67, "insulator_gap_ev": 5.677, "density_g_cm3": 4.953, "optical_permittivity": 3.749}, "standard_errors_of_sampling": {"electron_barrier_ev": 0.128, "hole_barrier_ev": 0.11, "insulator_gap_ev": 0.079, "density_g_cm3": 0.043, "optical_permittivity": 0.029}, "partly_crystallised_but_counted_with_the_rest": {"stacks": "2 of 10", "cells_of_the_glass": "1 of 6"}, "definitions": "The barrier for holes is the channel's valence edge less the insulator's, and that for electrons is the insulator's conduction edge less the channel's. By our own rule, the glass's valence edge passes over one filled level for every 20 anions, which in oxides usually puts it 0.2 to 0.7 eV under the highest, and with nitrogen can put it further. Its conduction edge passes over up to as many empty levels that are spread over fewer than ten atoms.", "run_times": ["r²SCAN and HSE06 on the channel's crystal in our DFT code (8 atoms): 8 s on 16 vCPUs (Intel Xeon).", "melt, quench and vibrations of the glass with PET-MAD, 6 runs (100 atoms): 735 to 2,559 s each on 4 vCPUs (AMD EPYC, Intel Xeon).", "r²SCAN relaxation of the glass in our DFT code, 6 runs (100 atoms): 115 to 402 s each on 16 vCPUs (AMD EPYC, Intel Xeon).", "levels of the glass in our DFT code, once with HSE06 and twice with dielectric-dependent PBE0, 6 runs (100 atoms): 218 to 368 s each on 16 vCPUs (AMD EPYC).", "melt and quench of the insulator on the channel with PET-MAD, 10 runs (275 atoms): 762 to 2,189 s each on 16 vCPUs (AMD EPYC, Intel Xeon).", "r²SCAN relaxation of the stack in our DFT code, 10 runs (371 atoms): 197 to 675 s each on 16 vCPUs (AMD EPYC, Intel Xeon)."]}